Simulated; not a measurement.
{"formula": "Ti2AlN", "space_group": "P6_3/mmc", "property": "sound speeds, the Debye temperature, and rough estimates of the thermal conductivity", "method": {"name": "Christoffel's equation for sound, starting from the crystal as relaxed in PBEsol", "program": "dft", "run_in": "PBEsol", "by_quantity": ["Debye temperature, longitudinal speed of sound, transverse speed of sound: PBEsol, from the elastic constants"], "in_general": "The elastic constants, from strained cells in the ground state's own method, give the speeds and the Debye temperature. Cahill's model gives the conductivity of a glass, and Slack's formula a rough one for the crystal, with no scattering calculated and the anharmonicity guessed from Poisson's ratio. In our test on 51 measured crystals, with r²SCAN's elastic constants, Slack's was typically off by a factor of 2.6, either way. The ground state's own program gives the stresses. Our own scripts fit the elastic constants to them, and apply the published formulas."}, "structure": {"cell": {"a": 2.963, "c": 13.533}, "sites": [["Ti", "4f", "1/3", "2/3", 0.5851], ["Al", "2c", "1/3", "2/3", 0.25], ["N", "2a", 0, 0, 0]], "relaxed_in": "PBEsol", "starting_structure": "a calculated one from the Materials Project"}, "values": {"longitudinal_sound_speed_of_a_polycrystal_in_km/s": 8.69, "shear_sound_speed_of_a_polycrystal_in_km/s": 5.32, "Debye_mean_of_the_sound_speeds_in_km/s": 5.87, "highest_sound_speed_in_any_direction_in_km/s": 8.81, "lowest_sound_speed_in_any_direction_in_km/s": 4.98, "acoustic_impedance_of_a_polycrystal_in_MRayl": 38.3, "Debye_temperature_from_the_elastic_constants_in_K": 746, "least_lattice_thermal_conductivity_at_300_K_by_Cahill's_model_in_W/(m_K)": 1.43, "lattice_thermal_conductivity_at_300_K_by_Slack's_formula_in_W/(m_K)": null}, "notes_on_the_results": {"notes": ["Sound, from the elastic constants by the DFT code's PBEsol: in a polycrystal 8.69 km/s lengthwise and 5.32 in shear, from a bulk modulus of 166 GPa, a shear modulus of 125 GPa and a density of 4.41 g/cm³. Its acoustic impedance is 38.3 MRayl.", "The three waves' speeds in km/s are 8.65, 5.51 and 5.40 along a; 8.27, 5.51 and 5.51 along c. Over all directions they range from 4.98 to 8.81.", "Debye temperature: 746 K, from a mean speed of 5.87 km/s, which is over the single crystal's directions and weights the slowest waves most.", "Cahill's model gives 1.43 W/(m K) at 300 K for the conductivity that its lattice would have as a glass, which is roughly the least that it could have.", "In PBEsol it is a metal, whose electrons carry and scatter heat, so Slack's estimate is left out."]}, "run_times": {"this_calculation": ["PBEsol relaxation in a fixed cell for the elastic constants, 4 runs (8 atoms, 2,645 k-points): from 6 s (3 steps) to 68 s (4 steps) on 16 vCPUs, summing to 1.9 min."]}}